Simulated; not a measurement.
{"title": "Ligand's removal by a hydrogen atom, on α-cristobalite SiO₂(101) with 4.9 single silanols per nm²: first SiCl₄ binds at O–H and loses Cl as HCl; and in this step an H atom takes the grafted group's Cl, as HCl", "sort": "ligand's removal by a hydrogen atom", "process": "Steps of this sort occur in a plasma's half-cycle of atomic layer deposition. These molecules and this surface are one of many combinations that were calculated for comparison, and need not be a working process.", "equation": "O–SiCl₃* + H → O–SiCl₂* + HCl", "notation": "A star marks what is bound to the surface. The atoms before a grafted atom count the surface's hydrogens that its ligands have taken, and it may be bonded to more.", "surface": "α-cristobalite SiO₂(101) with 4.9 single silanols per nm², carrying the product of O–H* + SiCl₄ → O–SiCl₃* + HCl. Its Si atom is bonded to one O of the face's own", "molecules": ["SiCl₄, silicon tetrachloride", "H, hydrogen atom", "HCl, hydrogen chloride"], "series": [{"series": "on several surfaces: first SiCl₄ binds at X–H and loses Cl as HCl; and in this step an H atom takes the grafted group's Cl, as HCl", "what_changes": "the surface", "here": "α-cristobalite SiO₂(101) with 4.9 single silanols per nm²"}, {"series": "on α-cristobalite SiO₂(101) with 4.9 single silanols per nm²: first MCl₄ binds at O–H and loses Cl as HCl; and in this step an H atom takes the grafted group's Cl, as HCl", "what_changes": "the central atom M", "here": "Si"}, {"series": "on α-cristobalite SiO₂(101) with 4.9 single silanols per nm²: first SiL₄ binds at O–H and loses L as HL; and in this step an H atom takes the grafted group's L, as HL", "what_changes": "the ligand L", "here": "Cl"}, {"series": "on α-cristobalite SiO₂(101) with 4.9 single silanols per nm²: first a precursor of Si binds at O–H and loses Cl as HCl; and in this step an H atom takes the grafted group's Cl, as HCl", "what_changes": "the rest of the precursor", "here": "SiCl₄"}], "method": {"slab": "The slab was cut from the bulk crystal, with two sheets of tetrahedra. Its lowest layers are held at the bulk's places, and their cut bonds are capped with H. Its top was annealed with the learned potential PET-MAD-S 1.6, and r²SCAN+rVV10 then chose among several forms. The cell has r²SCAN+rVV10's own lattice constants. For this record DFT relaxed all but the 40 held atoms of the slab's 115 (Si₃₃H₁₅O₆₄Cl₃), in a periodic cell of 12.86 by 12.86 Å at 99° (1.63 nm²) that is 25 Å high.", "dft": "Plane-wave PAW DFT in our DFT code, with a cutoff of 540 eV (around which the plane waves fade out), the Γ point alone, Gaussian smearing of 0.01 eV and a dipole correction. Each gas is one molecule in a box, at the same cutoff. Structures were converged on r²SCAN+rVV10's own forces, to 0.03 eV/Å unless a doubt says otherwise, by our optimiser, in which a learned potential only chooses the next point. Each energy is then a single point with a search for lower electronic states, magnetic ones included. The values in HSE06-D3(BJ), rev-vdW-DF2, RPBE and ωB97M-V are such single points on r²SCAN+rVV10's structures, and not those methods' own minima or saddles. RPBE has no dispersion term, so can put a state that dispersion binds, as it does a large adsorbed molecule, far too high. The values on a finer k-mesh are single points on the same structures. VASP 6.6.1 repeated r²SCAN+rVV10's single points, with its own PAW datasets and a cutoff of 600 eV.", "search": "The radical was set down by rule at the 2 most open sites, and the path was sought in DFT from there, with no wider search. Each saddle has a negative curvature in DFT, and was followed down on both sides. Another path, or another reaction altogether, may exist.", "clusters": "A value “on a cluster” is the slab's in ωB97M-V, plus the named method's less ωB97M-V's on H2Cl3OSi, which is cut from each structure around the reacting atoms, with H on its 1 cut bonds. A gas is its own cluster. Those runs are our DFT code's, all-electron and scalar-relativistic, with the functionals in x2c-TZVPPall with added diffuse functions, and with no counterpoise correction. CCSD(T) is on restricted Hartree–Fock orbitals, with a frozen core and frozen natural orbitals, in x2c-TZVPPall, and MP2 adds the step to x2c-QZVPPall with diffuse functions, without extrapolating. Whatever the cluster leaves out, such as most of a molecule's binding by dispersion, stays the hybrid's. As a test of the cut, the change from r²SCAN+rVV10 to ωB97M-V in the barrier differs by 0.10 eV between cluster and slab, or 17% of that value.", "zero_point_terms": "They are harmonic, from the vibrations of 6 atoms at and around the reacting bonds, with all the others held. Each is for r²SCAN+rVV10's own states, and needn't suit a method whose value is between others.", "warnings": "The optimiser's points go through the program's interface for dynamics, which can warn of a trajectory's energy whenever the search jumps to an unrelated structure. A real change of electronic state at a given structure shows against its single point, and is then listed as a doubt."}, "known_errors": ["This sort of step hasn't been checked against measurements. Where 17 of our saddles' energies from the gas were set against experiments, mostly for small molecules on silicon and metals, r²SCAN+rVV10 was off by 0.38 eV on average (70% of their mean size), and too low in 16. On the same structures the error was 0.30 eV (55%) in rev-vdW-DF2, 0.28 eV (51%) in RPBE.", "On our structures, mostly of non-metals, VASP's single points repeated 133 of r²SCAN+rVV10's barriers to 0.008 eV on average (1% of their mean size), and 159 reaction energies to 0.012 eV (1%). A finer k-mesh moved such values by under 0.01 eV on average (under 1%), and by 0.17 eV at most.", "Energies are electronic ones, extrapolated to no smearing, with no zero-point, thermal or entropy terms and no spin–orbit coupling. They hold for this slab and coverage, and the slab's size wasn't varied for this case."], "reacting_bonds": {"site_and_mechanism": "at the ligand's Cl", "bonds_to_form": ["H116–Cl115"], "bonds_to_break": ["Si112–Cl115"]}, "outcome": "One saddle was found on the path.", "values": [{"quantity": "barrier", "definition": "The energy of the saddle less that of the path's start.", "eV": {"r²SCAN+rVV10": 0.58, "CCSD(T) on a cluster": 0.87, "HSE06-D3(BJ)": 0.68, "rev-vdW-DF2": 0.4, "RPBE": 0.43, "ωB97M-V": 0.86, "r²SCAN+rVV10 on a finer k-mesh": 0.58, "r²SCAN+rVV10 in VASP": 0.58}, "agreement": "The slab's 4 methods with dispersion span 0.46 eV, or 79% of r²SCAN+rVV10's value.", "zero_point_term_to_add_eV": {"r²SCAN+rVV10": 0.02}}, {"quantity": "saddle's energy from the gas", "definition": "The energy of the saddle less that of the reactants apart. It's negative where the saddle lies below the gas's level.", "eV": {"r²SCAN+rVV10": 0.49, "CCSD(T) on a cluster": 0.89, "HSE06-D3(BJ)": 0.64, "rev-vdW-DF2": 0.31, "RPBE": 0.5, "ωB97M-V": 0.88, "r²SCAN+rVV10 on a finer k-mesh": 0.49, "r²SCAN+rVV10 in VASP": 0.5}, "agreement": "The slab's 4 methods with dispersion agree on the sign, and span 0.57 eV, or 116% of r²SCAN+rVV10's value. RPBE, without dispersion, has the same sign as r²SCAN+rVV10.", "zero_point_term_to_add_eV": {"r²SCAN+rVV10": 0.05}}, {"quantity": "reverse barrier", "definition": "The energy of the saddle less that of the path's end.", "eV": {"r²SCAN+rVV10": 0.57, "CCSD(T) on a cluster": 0.82, "HSE06-D3(BJ)": 0.66, "rev-vdW-DF2": 0.54, "RPBE": 0.48, "ωB97M-V": 0.78, "r²SCAN+rVV10 on a finer k-mesh": 0.57, "r²SCAN+rVV10 in VASP": 0.58}, "agreement": "The slab's 4 methods with dispersion span 0.24 eV, or 42% of r²SCAN+rVV10's value.", "zero_point_term_to_add_eV": {"r²SCAN+rVV10": -0.12}}, {"quantity": "largest rise", "definition": "Each method's own largest rise from one state to a later one, between the reactants and the products, among the states that it calculated. In r²SCAN+rVV10 it's from the path's start to the saddle.", "eV": {"r²SCAN+rVV10": 0.58, "CCSD(T) on a cluster": 0.89, "HSE06-D3(BJ)": 0.68, "rev-vdW-DF2": 0.4, "RPBE": 0.5, "ωB97M-V": 0.88, "r²SCAN+rVV10 on a finer k-mesh": 0.58, "r²SCAN+rVV10 in VASP": 0.58}, "agreement": "The slab's 4 methods with dispersion span 0.48 eV, or 83% of r²SCAN+rVV10's value.", "zero_point_term_to_add_eV": {"r²SCAN+rVV10": 0.02}}, {"quantity": "adsorption energy", "definition": "The energy of the path's start less that of the reactants apart. It's negative where the gas binds, before it reacts. That state is only where the aimed path led, and no other place was searched.", "eV": {"r²SCAN+rVV10": -0.09, "CCSD(T) on a cluster": 0.01, "HSE06-D3(BJ)": -0.05, "rev-vdW-DF2": -0.08, "RPBE": 0.07, "ωB97M-V": 0.01, "r²SCAN+rVV10 on a finer k-mesh": -0.09, "r²SCAN+rVV10 in VASP": -0.09}, "agreement": "The slab's 4 methods with dispersion lie on both sides of zero, and span 0.10 eV. RPBE, without dispersion, has the opposite sign to r²SCAN+rVV10.", "zero_point_term_to_add_eV": {"r²SCAN+rVV10": 0.03}}, {"quantity": "reaction energy", "definition": "The energy of the products apart less that of the reactants apart. It's negative where the step releases energy. The surface after was relaxed from this path's end, and may not be in its lowest form.", "eV": {"r²SCAN+rVV10": 0.26, "CCSD(T) on a cluster": 0.35, "HSE06-D3(BJ)": 0.31, "rev-vdW-DF2": 0.06, "RPBE": -0.07, "ωB97M-V": 0.4, "r²SCAN+rVV10 on a finer k-mesh": 0.26, "r²SCAN+rVV10 in VASP": 0.25}, "agreement": "The slab's 4 methods with dispersion agree on the sign, and span 0.34 eV, or 131% of r²SCAN+rVV10's value. RPBE, without dispersion, has the opposite sign to r²SCAN+rVV10.", "zero_point_term_to_add_eV": {"r²SCAN+rVV10": 0.12}}, {"quantity": "reaction energy before anything leaves", "definition": "The energy of the path's end less that of the reactants apart.", "eV": {"r²SCAN+rVV10": -0.08, "CCSD(T) on a cluster": 0.06, "HSE06-D3(BJ)": -0.02, "rev-vdW-DF2": -0.23, "RPBE": 0.02, "ωB97M-V": 0.1, "r²SCAN+rVV10 on a finer k-mesh": -0.08, "r²SCAN+rVV10 in VASP": -0.09}, "agreement": "The slab's 4 methods with dispersion disagree on the sign, and span 0.33 eV. CCSD(T) on a cluster has the opposite sign to r²SCAN+rVV10.", "zero_point_term_to_add_eV": {"r²SCAN+rVV10": 0.17}}, {"quantity": "desorption energy of what leaves", "definition": "The energy of the products apart less that of the path's end. It includes the surface's relaxation afterwards, and no barrier to it was searched for.", "eV": {"r²SCAN+rVV10": 0.34, "CCSD(T) on a cluster": 0.29, "HSE06-D3(BJ)": 0.33, "rev-vdW-DF2": 0.29, "RPBE": -0.09, "ωB97M-V": 0.31, "r²SCAN+rVV10 on a finer k-mesh": 0.34, "r²SCAN+rVV10 in VASP": 0.34}, "agreement": "The slab's 4 methods with dispersion agree on the sign, and span 0.05 eV, or 15% of r²SCAN+rVV10's value. RPBE, without dispersion, has the opposite sign to r²SCAN+rVV10.", "zero_point_term_to_add_eV": {"r²SCAN+rVV10": -0.05}}], "rate_constants": {"about": "log₁₀ of rates in s⁻¹ over one saddle at one site, by harmonic transition-state theory. Each takes its method's energies, and r²SCAN+rVV10's quantum vibrations of the atoms that the zero-point terms cover, with those under 50 cm⁻¹ raised to that. The spread is that of the methods with dispersion. It isn't the whole error, since tunnelling, other paths, anharmonic motion and the other atoms' entropy are left out. None is given where a barrier is too low for the theory, or from a molecule that the method binds by under 3kT. They haven't been checked against measurements, and aren't rates of growth or etching.", "tables": [{"of": "From the gas over the saddle. It's for a free site and an ideal gas at 1 Torr, and holds while adsorbed molecules mostly desorb again. None is given where they would mostly fill the site.", "rates": [{"celsius": 100, "log10_per_second": {"r²SCAN+rVV10": -1.5, "CCSD(T) on a cluster": -6.9, "HSE06-D3(BJ)": -3.5, "rev-vdW-DF2": 0.9, "RPBE": -1.7, "ωB97M-V": -6.8}, "spread_in_decades": 7.8}, {"celsius": 200, "log10_per_second": {"r²SCAN+rVV10": 0.0, "CCSD(T) on a cluster": -4.2, "HSE06-D3(BJ)": -1.6, "rev-vdW-DF2": 1.9, "RPBE": -0.2, "ωB97M-V": -4.2}, "spread_in_decades": 6.1}, {"celsius": 300, "log10_per_second": {"r²SCAN+rVV10": 1.0, "CCSD(T) on a cluster": -2.5, "HSE06-D3(BJ)": -0.3, "rev-vdW-DF2": 2.5, "RPBE": 0.9, "ωB97M-V": -2.5}, "spread_in_decades": 5.0}, {"celsius": 400, "log10_per_second": {"r²SCAN+rVV10": 1.6, "CCSD(T) on a cluster": -1.3, "HSE06-D3(BJ)": 0.6, "rev-vdW-DF2": 3.0, "RPBE": 1.6, "ωB97M-V": -1.3}, "spread_in_decades": 4.3}]}, {"of": "Backwards from the path's end over the saddle. The molecule can desorb instead, so this doesn't rank gases by how readily they react.", "rates": [{"celsius": 100, "log10_per_second": {"r²SCAN+rVV10": 6.0, "CCSD(T) on a cluster": 2.6, "HSE06-D3(BJ)": 4.8, "rev-vdW-DF2": 6.4, "RPBE": null, "ωB97M-V": 3.2}, "spread_in_decades": 3.8}, {"celsius": 200, "log10_per_second": {"r²SCAN+rVV10": 7.4, "CCSD(T) on a cluster": 4.7, "HSE06-D3(BJ)": 6.4, "rev-vdW-DF2": 7.7, "RPBE": null, "ωB97M-V": 5.1}, "spread_in_decades": 3.0}, {"celsius": 300, "log10_per_second": {"r²SCAN+rVV10": 8.2, "CCSD(T) on a cluster": 6.0, "HSE06-D3(BJ)": 7.4, "rev-vdW-DF2": 8.5, "RPBE": null, "ωB97M-V": 6.4}, "spread_in_decades": 2.5}, {"celsius": 400, "log10_per_second": {"r²SCAN+rVV10": 8.9, "CCSD(T) on a cluster": 7.0, "HSE06-D3(BJ)": 8.2, "rev-vdW-DF2": 9.1, "RPBE": null, "ωB97M-V": 7.3}, "spread_in_decades": 2.1}]}]}, "notes": ["A separate search over sites and conformers found no product of this equation alone that lies more than 0.05 eV below this path's."], "states": {"about": "All of these are r²SCAN+rVV10's, unless a key names another method. An atom's number is its place in the cell, and a bonded neighbour is any atom within about 1.3 times the sum of the covalent radii, which at a saddle can be a mere contact. Energies count from the surface before the step, with any arriving gas far away. An imaginary wavenumber is from DFT's curvature along a direction that the optimiser's model gave, so its size is a lower limit. Stiff vibrations are the harmonic ones above 1300 cm⁻¹, of the atoms around the reacting bonds alone. Atoms' moments are Hirshfeld's. A slab's gap and edges are those of the whole thin slab at its k-points, surface states and underside included, so they aren't the material's own. Where a molecule has no bound empty level, its LUMO is a state of its box. The dipole is the whole cell's, and is positive where its positive end is on top.", "in_order": [{"state": "the surface before the step", "is": "a minimum", "lengths_Å": {"Si112–Cl115": 2.02}, "bonded_neighbours_Å": {"Si112": "O98 1.60, Cl114 2.02, Cl115 2.02, Cl113 2.03", "Cl115": "Si112 2.02"}, "bader_charges_e": {"Si112": 3.13, "Cl115": -0.76}, "gap_eV": {"r²SCAN+rVV10": 6.63, "HSE06-D3(BJ)": 7.7}, "band_edges_from_the_vacuum_eV": {"r²SCAN+rVV10": {"highest_filled": -8.24, "lowest_empty": -1.61}, "HSE06-D3(BJ)": {"highest_filled": -9.14, "lowest_empty": -1.44}}, "dipole_e_Å": -0.11}, {"state": "the arriving gas", "is": "an atom of H", "bonded_neighbours_Å": {"H116": "none"}, "bader_charges_e": {"H116": 0.0}, "moments_muB": {"molecule": 1.0, "H116": 1.0}}, {"state": "the path's start", "is": "a minimum", "energy_eV": -0.09, "lengths_Å": {"H116–Cl115": 4.1, "Si112–Cl115": 2.03}, "bonded_neighbours_Å": {"Si112": "O98 1.60, Cl114 2.02, Cl115 2.03, Cl113 2.03", "Cl115": "Si112 2.03", "H116": "none"}, "bader_charges_e": {"Si112": 3.13, "Cl115": -0.76, "H116": 0.01}, "moments_muB": {"cell": 1.0, "H116": 0.9}, "gap_eV": {"r²SCAN+rVV10": 5.07, "HSE06-D3(BJ)": 6.74}, "dipole_e_Å": -0.11}, {"state": "the saddle", "is": "a saddle", "energy_eV": 0.49, "lengths_Å": {"H116–Cl115": 1.51, "Si112–Cl115": 2.29}, "angles_deg": {"Si112–Cl115–H116": 166}, "imaginary_wavenumber_per_cm": 398, "bonded_neighbours_Å": {"Si112": "O98 1.61, Cl114 2.04, Cl113 2.05, Cl115 2.29", "Cl115": "H116 1.51, Si112 2.29", "H116": "Cl115 1.51"}, "bader_charges_e": {"Si112": 2.75, "Cl115": -0.53, "H116": 0.13}, "moments_muB": {"cell": 1.0, "H116": 0.36, "Si112": 0.26, "Cl115": 0.19}, "gap_eV": {"r²SCAN+rVV10": 2.18, "HSE06-D3(BJ)": 2.52}, "dipole_e_Å": -0.12}, {"state": "the path's end", "is": "a minimum", "energy_eV": -0.08, "lengths_Å": {"H116–Cl115": 1.3, "Si112–Cl115": 3.56}, "stiff_vibrations_per_cm": [2712], "bonded_neighbours_Å": {"Si112": "O98 1.62, Cl114 2.05, Cl113 2.07", "Cl115": "H116 1.30", "H116": "Cl115 1.30"}, "bader_charges_e": {"Si112": 2.36, "Cl115": -0.37, "H116": 0.35}, "moments_muB": {"cell": 1.0, "Si112": 0.66, "Cl113": 0.12, "Cl114": 0.11}, "gap_eV": {"r²SCAN+rVV10": 2.54, "HSE06-D3(BJ)": 2.98}, "dipole_e_Å": -0.24}, {"state": "the surface after the step", "is": "a minimum", "bonded_neighbours_Å": {"Si112": "O98 1.62, Cl114 2.05, Cl113 2.06"}, "bader_charges_e": {"Si112": 2.36}, "moments_muB": {"cell": 1.0, "Si112": 0.67, "Cl113": 0.12, "Cl114": 0.12}, "gap_eV": {"r²SCAN+rVV10": 2.56, "HSE06-D3(BJ)": 3.02}, "band_edges_from_the_vacuum_eV": {"r²SCAN+rVV10": {"highest_filled": -6.25, "lowest_empty": -3.69}, "HSE06-D3(BJ)": {"highest_filled": -6.68, "lowest_empty": -3.67}}, "dipole_e_Å": -0.12}, {"state": "the leaving gas", "is": "a molecule of HCl", "lengths_Å": {"H116–Cl115": 1.28}, "stiff_vibrations_per_cm": [2971], "bonded_neighbours_Å": {"Cl115": "H116 1.28", "H116": "Cl115 1.28"}, "bader_charges_e": {"Cl115": -0.29, "H116": 0.29}, "homo_lumo_gap_eV": {"r²SCAN+rVV10": 7.77, "HSE06-D3(BJ)": 8.29}}]}, "structures": {"about": "Positions in Å of the reacting groups and the atoms that hold them, with the vacuum along +z. The slab is periodic in its plane, so two bonded atoms may be printed a cell apart. The minima and saddles are r²SCAN+rVV10's.", "the path's start": "O98 1.32 11.26 13.80; Si112 1.28 10.94 15.37; Cl113 2.07 12.53 16.35; Cl114 2.37 9.29 15.79; Cl115 -0.64 10.68 15.95; H116 -4.30 11.94 14.61", "the saddle": "O98 1.33 11.26 13.80; Si112 1.27 10.95 15.38; Cl113 2.06 12.56 16.36; Cl114 2.35 9.27 15.80; Cl115 -0.96 10.69 15.78; H116 -2.47 10.56 15.67", "the path's end": "O98 1.27 11.23 13.84; Si112 1.37 11.00 15.44; Cl113 2.30 12.67 16.23; Cl114 2.54 9.36 15.82; Cl115 -1.13 8.47 15.38; H116 -2.36 8.52 14.96"}, "run_times": ["search for the lowest product with the learned potential PET-MAD and D3(BJ), 2 runs (116 to 117 atoms): 280 to 307 s each on 16 vCPUs (AMD EPYC, Intel Xeon).", "first guesses at the step's saddles with the learned potential PET-MAD and D3(BJ) (117 atoms): 483 s on 16 vCPUs (AMD EPYC).", "relaxations with a learned potential, and not DFT (115 atoms): 33 s on one shared H100.", "checks of the proposed structures with the learned potential PET-MAD and D3(BJ) (117 atoms): 29 s on 8 vCPUs (AMD EPYC).", "r²SCAN+rVV10 relaxation in our DFT code, with the learned potential PET-MAD choosing the steps, 10 runs (112 to 115 atoms): 25 to 995 s each on 16 vCPUs (AMD EPYC, Intel Xeon).", "r²SCAN+rVV10 single point in our DFT code, with a search for lower electronic states, 14 runs (112 to 116 atoms): 40 to 313 s each on 16 vCPUs (AMD EPYC, Intel Xeon).", "r²SCAN+rVV10 relaxation of a molecule in our DFT code, with the learned potential PET-MAD choosing the steps, 3 runs (1 to 5 atoms): 13 to 27 s each on 8 vCPUs (AMD EPYC).", "r²SCAN+rVV10 single point of a molecule in our DFT code, with a search for lower electronic states, 5 runs (1 to 5 atoms): 13 to 60 s each on 8 vCPUs (AMD EPYC).", "r²SCAN+rVV10 search for saddles and their ends in our DFT code, with the learned potential PET-MAD choosing the steps (116 atoms): 3,253 s on 16 vCPUs (AMD EPYC 9755).", "rev-vdW-DF2 single point of a molecule in our DFT code, with a search for lower electronic states, 2 runs (1 to 2 atoms): 17 to 25 s each on 8 vCPUs (AMD EPYC, Intel Xeon).", "RPBE single point of a molecule in our DFT code, with a search for lower electronic states, 2 runs (1 to 2 atoms): 10 to 14 s each on 8 vCPUs (AMD EPYC, Intel Xeon).", "HSE06-D3(BJ) single point of a molecule in our DFT code, with a search for lower electronic states, 2 runs (1 to 2 atoms): 9 to 10 s each on 8 vCPUs (AMD EPYC).", "ωB97M-V single point of a molecule in our DFT code, with a search for lower electronic states, 2 runs (1 to 2 atoms): 31 to 39 s each on 8 vCPUs (AMD EPYC).", "rev-vdW-DF2 single point in our DFT code, with a search for lower electronic states (115 atoms): 53 s on 16 vCPUs (Intel Xeon).", "RPBE single point in our DFT code, with a search for lower electronic states (115 atoms): 27 s on 16 vCPUs (AMD EPYC).", "HSE06-D3(BJ) single point in our DFT code, with a search for lower electronic states (115 atoms): 15 s on one H200.", "ωB97M-V single point in our DFT code, with a search for lower electronic states (115 atoms): 28 s on one H200.", "rev-vdW-DF2 single points on 4 structures in our DFT code, with a search for lower electronic states (116 atoms): 450 s on 16 vCPUs (AMD EPYC).", "RPBE single points on 4 structures in our DFT code, with a search for lower electronic states (116 atoms): 545 s on 16 vCPUs (Intel Xeon Platinum 8259CL).", "HSE06-D3(BJ) single points on 4 structures in our DFT code, with a search for lower electronic states (116 atoms): 1,113 s on 16 vCPUs (Intel Xeon).", "ωB97M-V single points on 4 structures in our DFT code, with a search for lower electronic states (116 atoms): 4,185 s on 16 vCPUs (Intel Xeon).", "r²SCAN+rVV10 single points on 4 structures in our DFT code, with a search for lower electronic states (116 atoms): 738 s on 16 vCPUs (AMD EPYC).", "r²SCAN+rVV10 force constants by finite differences in our DFT code, 5 runs (114 to 116 atoms): 209 to 995 s each on 16 vCPUs (AMD EPYC, AMD EPYC 9R45, Intel Xeon).", "r²SCAN+rVV10 force constants by finite differences in our DFT code, 2 runs (1 to 2 atoms): 25 to 34 s each on 8 vCPUs (AMD EPYC).", "single points of a molecule or a capped cluster in HSE06-D3(BJ), ωB97M-V, r²SCAN+rVV10, in a triple-zeta basis, in our DFT code, 7 runs (1 to 7 atoms): 3 to 13 s each on 8 vCPUs (AMD EPYC, Intel Xeon).", "CCSD(T) of a molecule or a capped cluster in a triple-zeta basis, with MP2 in a quadruple-zeta one, in our DFT code, 7 runs (1 to 7 atoms): 2 to 141 s each on 8 vCPUs (AMD EPYC, Intel Xeon)."]}